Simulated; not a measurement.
{"formula": "Hf2Ti3Bi2", "space_group": "C2/m", "property": "magnetic ground state among collinear orders", "method": {"name": "r²SCAN", "program": "dft", "known_error": "On metals with no moment on V to Ni or in an f shell in our tests, it told rightly whether a magnet has a net moment or is an antiferromagnet in 4 of 7, gave moments to 7 of 18 that have no magnetic order, and made weak magnets' moments several times too large. Its competing phases and elements may have used any of our builds. Put on one zero, their energies agreed within 0.13 meV per atom in nine of ten, but about one magnetic run in fifty ended in another state."}, "notes": ["The moments are spins alone, and a site's is that within a sphere whose radius is about 0.4 of its atom's shortest bond.", "A label such as Ti1 counts that element's sites, in the structure's order.", "The values with spin–orbit coupling rest on a further run, with no atom moved and the spins started along c. All the others leave it out.", "r²SCAN can give a metal moments that are too large, or that the real one lacks, and can choose the wrong order."], "caution": "Some of these results are doubtful; see the notes after them.", "values": {"magnetic_order": "antiferromagnetic", "kind_of_order_is_decided_in_this_method": true, "net_moment_μB_per_formula_unit": 0.0, "site_moments_μB": {"Ti1": [1.09, -1.09], "Ti2": [0.97, -0.97]}, "with_spin_orbit": {"sizes_of_spin_moments_μB": {"Ti": {"from": 0.98, "to": 1.1}}}, "without_it_on_the_same_k_points": {"sizes_of_spin_moments_μB": {"Ti": {"from": 0.97, "to": 1.09}}}, "list_of_orders": [{"order": "the ground state's order (spins opposed in all of the Ti1–Ti2 pairs at 3.14 Å, all of the Ti2–Ti2 pairs at 3.13 Å and half at 3.17 Å)", "energy_meV_per_magnetic_atom": -24}, {"order": "parallel spins (0.3 to 1.0 μB on Ti)", "energy_meV_per_magnetic_atom": 0}, {"order": "spins opposed in all of the Ti1–Ti2 pairs at 3.14 Å, all of the Ti2–Ti2 pairs at 3.13 Å and none at 3.17 Å (0.5 to 1.0 μB on Ti)", "energy_meV_per_magnetic_atom": 1.0}]}, "structure": {"cell": {"a": 10.773, "b": 3.892, "c": 7.467, "beta": 107.07}, "sites": [["Hf", "4i", 0.4158, 0, 0.2748], ["Ti", "2a", 0, 0, 0], ["Ti", "4i", 0.126, 0, 0.439], ["Bi", "4i", 0.313, 0, 0.8162]], "relaxed_in": "r²SCAN", "starting_structure": "a calculated one from the Alexandria database"}, "ground_state": {"method": "r²SCAN", "program": "dft", "energy_above_hull_meV_per_atom": 20}, "notes_on_the_results": {"notes": ["By their coarse meshes of k-points, the list's energies can be several meV off.", "Spins are opposed in all of the Ti2–Ti2 pairs at 3.11 Å and in all of the Ti1–Ti2 pairs at 3.16 Å. The spins form alternating (1 1 −1) layers, 1.1 to 1.3 Å apart.", "This is the lowest state found from nine collinear starts. The list's distances and energies, per Ti, are from rougher runs with fewer k-points, on the structure relaxed from parallel spins. With the two compared states relaxed and with the full k-points, this state lies 35 meV per Ti below parallel spins. The list leaves out further states, from +3.8 up.", "In its magnetic order, a distortion shifts atoms by up to 0.02 Å, which is averaged out in the structure that is given."]}}